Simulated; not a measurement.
{"formula": "NdGaO3", "space_group": "Pnma", "property": "the electronic and static permittivities, Born charges and optical vibrations at Γ", "method": {"name": "the dielectric response, starting from the crystal as relaxed in RPBE", "program": "our DFT code", "run_in": "RPBE", "as_run": ["Our DFT code calculated the response to a field and the vibrations at Γ by perturbation theory in RPBE, for the relaxed crystal."], "by_quantity": ["birefringence: RPBE, of the electrons alone, at long wavelengths; in size", "refractive index: RPBE, of the electrons alone, at long wavelengths"], "in_general": "Perturbation theory gives the electronic permittivity and, except in most magnets, the Born charges. Where it can't take the ground state's functional, another stands in. Harmonic vibrations give the ions' part. Against measurements, r²SCAN's electronic permittivity was typically 5% off (HSE06's 2%), at worst 31% high or 66% low, and the top frequency 3%. Across 120 crystals, r²SCAN's static permittivity was typically 4% off below 20, and 21% above. Our DFT code gives the electrons' response and force constants. A repeat uses VASP. Our own scripts take slopes where runs give only forces or Berry phases, impose symmetry and sum rules, find the modes, and apply Gonze and Lee's formulas.", "caveats": ["Our PAW files hold the 4f electrons of Nd in the core, as those of a trivalent ion, so its 4f moments and levels are left out unless a method treats that shell by name."]}, "notes": ["Our DFT code calculated the response to a field and the vibrations at Γ by perturbation theory in RPBE, for the relaxed crystal."], "values": {"electronic_permittivity": 4.89, "static_permittivity": 24.6, "refractive_index": 2.212, "birefringence": 0.038, "lowest_optical_vibration_at_Γ_in_cm⁻¹": 86, "highest_vibration_at_Γ_without_the_longitudinal_shift_in_cm⁻¹": 607, "highest_vibration_at_Γ_with_the_longitudinal_shift_in_cm⁻¹": 607}, "structure": {"cell": {"a": 5.682, "b": 7.874, "c": 5.51}, "sites": [["Nd", "4c", 0.0544, 0.25, 0.486], ["Ga", "4a", 0, 0, 0], ["O", "4c", 0.4756, 0.25, 0.5894], ["O", "8d", 0.2052, 0.5476, 0.7075]], "relaxed_in": "RPBE", "starting_structure": "a measured one from the Crystallography Open Database"}, "notes_on_the_results": {"notes": ["Electronic permittivity ε∞, with the ions held: 4.90 along a, 4.80 along b and 4.97 along c, with a mean of 4.89. Well below the gap and above the vibrations, the mean gives a refractive index of 2.212, and the birefringence is 0.038.", "Born charges in e, as means over directions: Nd +4.04, Ga +3.41, O1 −2.49 (principal values −2.74, −2.73 and −2.00), O2 −2.48 (principal values −2.84, −2.39 and −2.22).", "Static permittivity, with the ions free and the cell held: 24.0 along a, 23.9 along b and 25.8 along c, with a mean of 24.6. Of the 19.7 that the ions add to the mean, 3.71 comes from the vibration at 254 cm⁻¹ (kinetic energy 48% Ga and 47% O), 2.39 from that at 232 cm⁻¹ (59% Ga and 41% O) and 2.26 from that at 216 cm⁻¹ (66% Ga and 25% O). The lowest vibration that adds 0.1 or more is at 107 cm⁻¹ (72% Nd and 26% Ga), and adds 0.15. The polar vibrations' mean frequency, weighted by what each adds and taken over inverse squares, is 216 cm⁻¹.", "Optical vibrations at Γ, without the longitudinal shift, run from 86 to 607 cm⁻¹, and number 57. The lowest one's kinetic energy is 85% Nd, and the highest one's 100% O. With the field that a long polar wave brings, the polar vibrations reach 579 cm⁻¹ at most, so the highest frequency is still the 607 of one that isn't polar."]}, "run_times": {"this_calculation": ["Our DFT code, RPBE DFPT Γ-point phonons, permittivity and Born charges with their ground state (20 atoms, 36 k-points, 144-point k-mesh for the field's response in a reduced basis): 2.3 min on 16 vCPUs (Intel Xeon)."]}}